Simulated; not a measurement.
{"formula": "YCd4O(BO3)3", "space_group": "Cm", "property": "the band gap in LAK, TASK, mTASK or HLE17, semilocal stand-ins for a hybrid", "method": {"name": "a meta-GGA made for gaps, starting from the crystal as relaxed in r²SCAN", "program": "VASP 6.6.1", "settings": {"functional": "mTASK"}, "run_in": "mTASK", "in_general": "Each meta-GGA is self-consistent on the ground state's structure and magnetic order, without spin–orbit coupling. In our tests against measured gaps, mean errors for s–p semiconductors and wide-gap insulators were: TASK +0.1 and −0.5 eV, mTASK +0.4 and +0.5, LAK −0.2 and −2.4, HLE17 −0.3 and −1.7, and r²SCAN −0.6 and −2.5. All were low for oxides with empty d shells, and TASK averaged −0.7 in oxides and fluorides. VASP gives the levels, and our own scripts find the band edges. Any check in GPAW calls Libxc through a wrapper of our own for LAK and HLE17, and makes some of its PAW files afresh."}, "values": {"band_gap_in_mTASK_in_eV": 3.97, "excess_of_the_least_direct_gap_over_the_band_gap_in_mTASK_in_eV": 0.2}, "structure": {"cell": {"a": 7.924, "b": 15.726, "c": 3.491, "beta": 99.99}, "sites": [["Y", "2a", 0.0006, 0, -0.0041], ["Cd", "4b", 0.1401, 0.3882, 0.3351], ["Cd", "4b", 0.2615, 0.184, 0.6337], ["B", "2a", 0.3693, 0, 0.7062], ["B", "4b", 0.4513, 0.3039, 0.0868], ["O", "2a", 0.195, 0, 0.5832], ["O", "2a", 0.8236, 0, 0.4231], ["O", "4b", 0.0879, 0.1417, 0.0681], ["O", "4b", 0.2901, 0.324, 0.8919], ["O", "4b", 0.4556, 0.0763, 0.7671], ["O", "4b", 0.476, 0.2323, 0.3129]], "relaxed_in": "r²SCAN", "starting_structure": "a measured one from the Crystallography Open Database"}, "notes_on_the_results": {"notes": ["Band gap in mTASK, by VASP, on the structure that r²SCAN gave: 3.97 eV, indirect, from the zone-boundary point k = (0, 1, 0) to Γ. The least direct gap is 4.17 eV, at Γ. Here k is in the reciprocal axes of the conventional cell.", "Band gap in r²SCAN itself, by our DFT code in the ground state: 2.66 eV, indirect, from the zone-boundary point k = (0, 1, 0) to Γ."]}, "run_times": {"this_calculation": ["VASP, mTASK ground state and band-edge search (18 atoms, 48 k-points): 8.8 min on 16 vCPUs (AMD EPYC)."]}}